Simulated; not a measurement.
{"conductor": "Ru (hcp)", "boundary": "(10-11)[1-210] symmetric tilt boundary", "disorientation_deg": 58, "guest": "P", "series": ["The resistance that guests add to the (10-11)[1-210] symmetric tilt boundary of Ru (hcp)", "The resistance that P adds to conductors' grain boundaries"], "method": "Landauer transmission at zero bias between two semi-infinite perfect crystals, from plane-wave PAW DFT in our DFT code, in r²SCAN, PBEsol and LAK (the meta-GGA of Lebeda, Aschebrock and Kümmel), all on one structure. The junction's potential comes from a slab of 46 atoms, with about 15 Å or more of each crystal, k-points that span 38 Å or more, a Gaussian smearing of 0.1 eV and no search for lower electronic states. Each crystal's potential comes from a bulk run of its own. The plane waves fade out smoothly around 450 eV in r²SCAN, 360 eV in PBEsol and 570 eV in LAK. The conductance per area, G, is averaged over the electrons' energies at 300 K, with the atoms at rest, and is summed over 1,482 inequivalent k-points in r²SCAN, which the program refined. With G₁ and G₂ the perfect crystals' ballistic conductances, the specific resistance is 1/G − (1/G₁ + 1/G₂)/2, a formula that takes the arriving electrons' directions to be randomised. 1 fΩ m² is 10⁻¹⁵ Ω m². Those sizes and methods are of the cell with 7.6 guests per nm². The clean boundary has the same cutoffs, in its own repeat.", "structure_found_by": "The clean boundary is flat, ordered and at 0 K. 1,969 trials on interatomic potentials, ranked by the learned potential PET-MAD, proposed its forms. r²SCAN relaxed the best in a periodic bicrystal, whose boundaries are about 14 Å apart, and this is the lowest that ended soundly, or the simplest that ties with it. It was then set between two perfect crystals at r²SCAN's lattice, which were held at the offset of that bicrystal's grains, and r²SCAN relaxed the 19 Å between them again, in a slab with about 7 Å or more of each. At 1.52 guests per nm², a learned potential proposed the guest's sites, r²SCAN relaxed 5 of them, and the lowest sound one was taken. Each denser cell starts from that site in a smaller repeat, with no new search, so it needn't be the lowest form at its coverage, and whether it would form wasn't calculated. Every cell was relaxed as a bicrystal with guests at one of its two boundaries, whose grains could part and slide, and then between perfect crystals as the clean one was. The guests are an ordered array, and not a random one. The dilute guest had no moment over 0.1 μB, so no cell has spin.", "tests": "On 15 ordered grain boundaries in 11 conductors, 25 Å of each crystal in the slab changed the resistance by at most 0.5%. Relaxing a region about 10 Å thicker around each of those boundaries changed its resistance by at most 2%. As a second code, SIESTA with TBtrans repeated 200 of our smaller ordered boundaries in PBEsol, on the same structures and by the same formula. Of those, 95 had a guest, and 183 were drawn at random. It gave no result on 2 more. Our DFT code's whole resistance differed from SIESTA's by a median 1.3%, and by at most 20%. In seven null tests, in which the guest was the host's own atom in a shaken supercell, the resistance came within 1.5% of the clean boundary's, and our margin for a real change is twice that. Without the refined run, what the guests add in the main method moved by a median 0.2% of the clean boundary's resistance, and by at most 3%, in 51 cells of 19 cases. A null test at copper's coherent twin was then 3.6% off, so without that run the margin is 7% at a boundary that reflects under a tenth.", "lab_check": "We found no usable measurement of what a known amount of an impurity adds to a boundary's resistance. On elemental metals' clean boundaries this method missed its lab check, as in earlier studies, since real polycrystals resisted up to several times as much.", "the_dilute_site": {"about": "In r²SCAN, PBEsol and RPBE, on r²SCAN's structures, scaled to each method's lattice, at a fixed length and at 0 K. A negative energy favours the boundary over the guest's lowest site in the bulk. In 20 tests, twice the area moved such an energy by about 0.04 eV on average (3 to 6% of the mean size), and by 0.2 eV at most. The lab check above isn't of these energies.", "sort": "in place of Ru", "distance_from_the_boundary's_plane_A": 0.0, "segregation_energy_eV": {"r²SCAN": -1.13, "PBEsol": -1.13, "RPBE": -1.05}}, "by_coverage": [{"guests_per_nm2": 1.52, "guests'_spacing_along_their_rows_and_between_those_A": [8.3, 7.9], "doubts": ["Some of these results are doubtful; see the notes after them."], "results": {"r²SCAN": {"specific_resistance_fOhm_m2": 0.461, "conductance_per_fOhm_m2": 0.9288, "perfect_crystal's_ballistic_conductance_per_fOhm_m2": 1.62, "percent_of_channels_reflected": 42.8, "program's_estimate_of_the_k_sum's_error_in_the_conductance_percent": 0.8}, "PBEsol": {"specific_resistance_fOhm_m2": 0.462, "conductance_per_fOhm_m2": 0.9257, "perfect_crystal's_ballistic_conductance_per_fOhm_m2": 1.62, "percent_of_channels_reflected": 42.8, "program's_estimate_of_the_k_sum's_error_in_the_conductance_percent": 0.8}, "LAK": {"specific_resistance_fOhm_m2": 0.465, "conductance_per_fOhm_m2": 0.9264, "perfect_crystal's_ballistic_conductance_per_fOhm_m2": 1.63, "percent_of_channels_reflected": 43.1, "program's_estimate_of_the_k_sum's_error_in_the_conductance_percent": 0.8}}, "clean_boundary's_specific_resistance_fOhm_m2": {"r²SCAN": 0.284, "PBEsol": 0.284, "LAK": 0.288}, "added_resistance_fOhm_m2": {"r²SCAN": 0.177, "PBEsol": 0.178, "LAK": 0.177}, "added_as_percent_of_the_clean": {"r²SCAN": 62, "PBEsol": 63, "LAK": 62}, "agreement": "All 3 methods with a value have it raise the resistance, by 62% to 63%.", "in_r²SCAN": {"guest's_neighbours_within_1.25_times_its_shortest_bonds_A": {"Ru": [2.45, 2.45, 2.57, 2.59, 2.59, 2.59, 2.59, 2.67, 2.67, 2.71, 2.71]}, "widening_over_the_clean_boundary_A": -0.04, "grains'_slide_from_the_start_A": 0.0, "largest_change_in_a_distance_under_3.5_A_from_the_start_A": 0.01, "guest's_Bader_charge_e": -0.37}, "notes_on_the_results": {"doubts": ["In r²SCAN and PBEsol and LAK this cell or the clean one lacks the second, refined self-consistent run, so their difference is less sure."]}}, {"guests_per_nm2": 2.53, "guests'_spacing_along_their_rows_and_between_those_A": [6.3, 6.2], "doubts": ["Some of these results are doubtful; see the notes after them."], "results": {"r²SCAN": {"specific_resistance_fOhm_m2": 0.537, "conductance_per_fOhm_m2": 0.8667, "perfect_crystal's_ballistic_conductance_per_fOhm_m2": 1.62, "percent_of_channels_reflected": 46.6, "program's_estimate_of_the_k_sum's_error_in_the_conductance_percent": 0.7}, "PBEsol": {"specific_resistance_fOhm_m2": 0.54, "conductance_per_fOhm_m2": 0.8624, "perfect_crystal's_ballistic_conductance_per_fOhm_m2": 1.62, "percent_of_channels_reflected": 46.6, "program's_estimate_of_the_k_sum's_error_in_the_conductance_percent": 0.7}, "LAK": {"specific_resistance_fOhm_m2": 0.539, "conductance_per_fOhm_m2": 0.8664, "perfect_crystal's_ballistic_conductance_per_fOhm_m2": 1.63, "percent_of_channels_reflected": 46.7, "program's_estimate_of_the_k_sum's_error_in_the_conductance_percent": 0.7}}, "clean_boundary's_specific_resistance_fOhm_m2": {"r²SCAN": 0.284, "PBEsol": 0.284, "LAK": 0.288}, "added_resistance_fOhm_m2": {"r²SCAN": 0.253, "PBEsol": 0.257, "LAK": 0.251}, "added_as_percent_of_the_clean": {"r²SCAN": 89, "PBEsol": 91, "LAK": 87}, "agreement": "All 3 methods with a value have it raise the resistance, by 87% to 91%.", "in_r²SCAN": {"guest's_neighbours_within_1.25_times_its_shortest_bonds_A": {"Ru": [2.44, 2.44, 2.53, 2.59, 2.59, 2.59, 2.59, 2.65, 2.65, 2.73, 2.73]}, "widening_over_the_clean_boundary_A": -0.07, "grains'_slide_from_the_start_A": 0.0, "largest_change_in_a_distance_under_3.5_A_from_the_start_A": 0.11, "guest's_Bader_charge_e": -0.36}, "notes_on_the_results": {"doubts": ["In r²SCAN and PBEsol and LAK this cell or the clean one lacks the second, refined self-consistent run, so their difference is less sure."]}}, {"guests_per_nm2": 7.6, "guests'_spacing_along_their_rows_and_between_those_A": [2.7, 4.9], "doubts": ["Some of these results are doubtful; see the notes after them."], "results": {"r²SCAN": {"specific_resistance_fOhm_m2": 0.654, "conductance_per_fOhm_m2": 0.7873, "perfect_crystal's_ballistic_conductance_per_fOhm_m2": 1.62, "percent_of_channels_reflected": 51.5, "program's_estimate_of_the_k_sum's_error_in_the_conductance_percent": 0.7}, "PBEsol": {"specific_resistance_fOhm_m2": 0.655, "conductance_per_fOhm_m2": 0.7848, "perfect_crystal's_ballistic_conductance_per_fOhm_m2": 1.62, "percent_of_channels_reflected": 51.4, "program's_estimate_of_the_k_sum's_error_in_the_conductance_percent": 0.7}, "LAK": {"specific_resistance_fOhm_m2": 0.657, "conductance_per_fOhm_m2": 0.7862, "perfect_crystal's_ballistic_conductance_per_fOhm_m2": 1.63, "percent_of_channels_reflected": 51.6, "program's_estimate_of_the_k_sum's_error_in_the_conductance_percent": 0.7}}, "clean_boundary's_specific_resistance_fOhm_m2": {"r²SCAN": 0.284, "PBEsol": 0.284, "LAK": 0.288}, "added_resistance_fOhm_m2": {"r²SCAN": 0.37, "PBEsol": 0.372, "LAK": 0.369}, "added_as_percent_of_the_clean": {"r²SCAN": 130, "PBEsol": 131, "LAK": 128}, "agreement": "All 3 methods with a value have it raise the resistance, by 128% to 131%.", "in_r²SCAN": {"guest's_neighbours_within_1.25_times_its_shortest_bonds_A": {"Ru": [2.42, 2.42, 2.48, 2.48, 2.48, 2.48, 2.48, 2.48, 2.78], "P": [2.7, 2.7]}, "widening_over_the_clean_boundary_A": -0.3, "grains'_slide_from_the_start_A": 0.01, "largest_change_in_a_distance_under_3.5_A_from_the_start_A": 0.37, "guest's_Bader_charge_e": -0.21}, "notes_on_the_results": {"doubts": ["In r²SCAN and PBEsol and LAK this cell or the clean one lacks the second, refined self-consistent run, so their difference is less sure."]}}], "the_boundary": {"about": "In r²SCAN, for the clean boundary in the periodic bicrystal. A bond joins atoms within 3.24 Å. An atom is disturbed if its neighbours lie, as a root mean square, over a tenth of the shortest bond from their places in either grain.", "lattice_constants_A": [2.704, 2.704, 4.262], "energy_J_m2": 0.591, "excess_volume_A3_per_A2": 0.06, "repeat's_area_A2": 13.2, "the_boundary's_plane_is": "a mirror", "disturbed_atoms_per_nm2": 15.2, "net_bonds_missing_per_nm2": 0.0, "shortest_distances_A": {"bicrystal": {"Ru–Ru": 2.53}, "bulk": {"Ru–Ru": 2.64}}}, "structure_at_7.6_guests_per_nm2": {"guest's_place_among_the_atoms_between_counted_from_0": 9, "repeat_in_the_plane_A": [[2.7041, 0.0, 0.0], [-1.352, 4.8633, 0.0]], "lower_crystal": {"fills_the_heights_below_A": 5.164, "vectors_A": [[-2.7041, 0.0, 0.0], [-1.3521, -4.8633, 0.0], [1.352, 1.1277, 2.0524]], "atoms_A": [["Ru", -2.031, 5.61, 6.361], ["Ru", -0.679, 4.118, 8.071]]}, "atoms_between_A": [["Ru", 0.673, 2.992, 6.02], ["Ru", 2.025, 0.748, 6.363], ["Ru", -0.679, 4.128, 8.065], ["Ru", 0.673, 1.882, 8.415], ["Ru", 2.025, 0.385, 10.125], ["Ru", -0.679, 3.02, 10.463], ["Ru", 0.673, 1.518, 12.132], ["Ru", 0.673, 4.106, 12.563], ["Ru", -0.679, 2.497, 14.282], ["P", 0.672, 0.417, 14.282], ["Ru", 0.673, 4.106, 16.001], ["Ru", 0.673, 1.519, 16.432], ["Ru", -0.679, 3.02, 18.101], ["Ru", 2.025, 0.385, 18.439], ["Ru", 0.673, 1.882, 20.149], ["Ru", -0.679, 4.128, 20.5], ["Ru", 2.025, 0.748, 22.201], ["Ru", 0.673, 2.993, 22.544]], "upper_crystal": {"fills_the_heights_above_A": 23.401, "vectors_A": [[2.7041, 0.0, 0.0], [1.3521, 4.8633, 0.0], [-1.352, -1.1277, 2.0524]], "atoms_A": [["Ru", -0.679, 4.118, 20.493], ["Ru", -2.031, 5.61, 22.203]]}}, "run_times": ["r²SCAN relaxation between two leads, in our DFT code, 2 runs (30 atoms): 27 to 56 s each on 16 vCPUs (AMD EPYC).", "r²SCAN relaxation of a bicrystal and its third vector, in our DFT code, 2 runs (84 to 140 atoms): 193 to 277 s each on 32 vCPUs (AMD EPYC, Intel Xeon).", "r²SCAN relaxation of a bicrystal and its third vector, in our DFT code, 2 runs (84 to 140 atoms): 11 to 19 s each on one H200.", "r²SCAN relaxation between two leads, in our DFT code, 2 runs (90 to 150 atoms): 113 to 284 s each on 32 vCPUs (AMD EPYC, Intel Xeon).", "r²SCAN transmission in our DFT code, 2 runs (138 to 230 atoms): 1,627 to 1,638 s each on 32 vCPUs (AMD EPYC, Intel Xeon).", "PBEsol transmission in our DFT code, 2 runs (138 to 230 atoms): 1,457 to 2,120 s each on 32 vCPUs (AMD EPYC).", "LAK transmission in our DFT code, 2 runs (138 to 230 atoms): 2,560 to 2,870 s each on 32 vCPUs (AMD EPYC, Intel Xeon).", "r²SCAN transmission in our DFT code, 2 runs (46 atoms): 617 to 1,876 s each on 16 vCPUs (AMD EPYC, Intel Xeon).", "PBEsol transmission in our DFT code, 2 runs (46 atoms): 468 to 540 s each on 16 vCPUs (AMD EPYC).", "LAK transmission in our DFT code, 2 runs (46 atoms): 641 to 931 s each on 16 vCPUs (AMD EPYC, Intel Xeon).", "r²SCAN relaxation of a bicrystal and its third vector, in our DFT code, 2 runs (28 atoms): 25 to 93 s each on 16 vCPUs (AMD EPYC, Intel Xeon)."]}